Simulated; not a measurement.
{"formula": "AlF3", "space_group": "Pm-3m", "property": "Bader charges", "method": {"name": "r²SCAN, with Bader's analysis of the density", "program": "our DFT code", "known_error": "In our tests on over 100 crystals, our DFT code's and VASP's mean charges of an element differed by 0.01 e in the median, and by about 0.3 e at most, in perchlorates, where our DFT code's match a calculation with all the electrons."}, "notes": ["A Bader charge is not an oxidation state: in a salt it's usually smaller, and in an alloy it also counts how the atoms share the space.", "Our own script averages the atoms' charges, and gives any maximum of the density on a bond between two like atoms of a non-metal or metalloid to those atoms.", "The remaining notes are on the crystal's structure and ground state.", "A real form can lie above another if it is made at high pressure or temperature. DFT can also misrank two forms, as r²SCAN puts rutile above anatase, and hcp Co above bcc.", "The gap of a halide in r²SCAN is typically 25 to 35% too narrow, by our tests."], "structure": {"cell": {"a": 3.596}, "sites": [["Al", "1a", 0, 0, 0], ["F", "3d", 0.5, 0, 0]], "relaxed_in": "r²SCAN", "starting_structure": "a calculated one from the Materials Project"}, "values": {"mean_charges_e": {"Al": 2.66, "F": -0.89}, "mean_basin_volumes_Å3": {"Al": 3.0, "F": 13.9}}, "ground_state": {"method": "r²SCAN", "program": "our DFT code", "energy_above_hull_meV_per_atom": 10, "magnetic_order": "none"}, "notes_on_the_results": {"notes": ["The basins leave out 4% of the cell, where the density is under 0.001 electrons per bohr³.", "The remaining notes are on the crystal's structure and ground state.", "The crystal lies 10 meV per atom above another structure of this formula, a measured one (COD 1000467) in space group R-3c."]}, "run_times": {"this_property": ["Our DFT code, r²SCAN single point with Bader charges (4 atoms, 864 k-points): 2 s on 4 vCPUs (AMD EPYC)."]}}